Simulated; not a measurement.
{"formula": "Sc2BrCl2", "space_group": "C2/m", "property": "band gap", "method": {"name": "HSE06, without phonons or spin–orbit coupling, but for the values that name the coupling", "program": "dft", "known_error": "In our tests on 150 semiconductors to which it gave 1 to 4 eV, HSE06 missed the measured gap by 0.3 eV on average, and was up to about 1 eV too narrow in ionic ones."}, "notes": ["HSE06's band edges were sought on its k-mesh, at points where the ground state's bands lie at or near their edges, and where its own levels pointed to a narrower gap. So a place that symmetry doesn't fix is usually taken from those bands, and is only rough.", "Coordinates of k are in the reciprocal axes of the conventional cell."], "caution": "The crystal's structure or ground state is in some doubt; see the notes after the results.", "structure": {"cell": {"a": 15.874, "b": 3.559, "c": 9.425, "beta": 109.2}, "sites": [["Sc", "4i", 0.0853, 0, 0.2562], ["Sc", "4i", 0.4164, 0, 0.039], ["Br", "4i", 0.0801, 0, 0.7367], ["Cl", "4i", 0.198, 0, 0.1211], ["Cl", "4i", 0.3537, 0, 0.5512]], "relaxed_in": "r²SCAN+rVV10", "starting_structure": "a calculated one from the Open Quantum Materials Database"}, "values": {"band_gap_eV": 1.13, "gap_type": "indirect", "valence_top_at": "Γ", "conduction_bottom_at": "near k = (0.04, 0.45, −0.49)", "least_direct_gap_eV": 1.23, "least_direct_gap_at": "Γ", "band_gap_with_spin_orbit_eV": 1.13}, "ground_state": {"method": "r²SCAN+rVV10", "program": "dft", "energy_above_hull_meV_per_atom": 14, "band_gap_eV": 0.68, "magnetic_order": "none"}, "notes_on_the_results": {"notes": ["Spin–orbit coupling doesn't change the gap in r²SCAN on this structure, and so is taken not to change HSE06's.", "The remaining notes are on the crystal's structure and ground state.", "The crystal lies 14 meV per atom above another structure of this formula, one from OQMD in space group C2/m too but with its atoms arranged differently."]}, "run_times": {"this_property": ["HSE06 single point with band energies (10 atoms, 60 k-points, bands at 5 k-points): 24 s on 16 vCPUs (Intel Xeon).", "r²SCAN single point, 2 runs (10 atoms): 11 s (60 k-points) and 14 s (180 k-points) on 4 vCPUs (Intel Xeon).", "r²SCAN single point with band energies (10 atoms, 108 k-points, bands at 139 k-points): 5 s on 16 vCPUs (AMD EPYC).", "r²SCAN single point with band energies, 2 runs (10 atoms, 108 k-points): 20 s (bands at 15 k-points) and 24 s (bands at 34 k-points) on 4 vCPUs (Intel Xeon).", "r²SCAN+SOC single point with band energies (10 atoms, 60 k-points, with a search for the band edges over many further k-points): 18 s on 16 vCPUs (Intel Xeon).", "Together these used 17 vCPU-minutes.", "Of these, the runs added for a study of the band edges with spin–orbit coupling (methods run: r²SCAN, r²SCAN+SOC) used 11 vCPU-minutes.", "A calculation may also rest on runs that weren't added for it."]}}